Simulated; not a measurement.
{"formula": "CuFeS2", "space_group": "I-42d", "property": "relaxed structure and ground state", "method": {"name": "OFR2", "program": "VASP 6.6.1", "in_general": "The crystal is relaxed with density functional theory in VASP, a plane-wave PAW code, using OFR2, a meta-GGA functional that takes the density's Laplacian in place of the orbitals' kinetic energy, with spin. DFT starts from a learned potential's guess (PET-MAD or PET-OMat) where that lies near the starting structure, and from the starting structure too where the guess goes far. A few collinear magnetic orders are tried wherever a moment survives, and the relaxation keeps the starting symmetry unless such an order lowers it. All this is at 0 K, for perfectly ordered crystals, without zero-point energy, spin–orbit coupling, a Hubbard U or long-range dispersion forces. VASP gives the energies, forces and stresses, and our own optimiser moves the atoms and the cell, with the stress corrected for the finite cutoff. In our tests 14 of 17 magnets with up to four atoms gave a result, for 4 to 38 core-hours each, and most larger ones hadn't after three hours on 16 CPUs. Its stress missed its energy's slope by enough to move the volumes of elemental H, Mn and Fe by 4 to 5%, and its forces on Zr were noisy by up to 0.08 eV/Å. Two elements that it doesn't take here converged in it to energies that seem too low by over 0.1 eV per atom, and a compound could do the same.", "caveats": ["In our tests this functional took one or more elements, which it isn't run on, to energies that seem too low by over 0.1 eV per atom. A compound could do the same."]}, "structure": {"cell": {"a": 5.21, "c": 10.257}, "sites": [["Cu", "4a", 0, 0, 0], ["Fe", "4b", 0, 0, 0.5], ["S", "8d", 0.2572, 0.25, 0.125]], "relaxed_in": "OFR2", "starting_structure": "a measured one from the Crystallography Open Database", "before_relaxation": {"space_group": "I-42d", "cell": {"a": 5.289, "c": 10.422}, "sites": [["Cu", "4a", 0, 0, 0], ["Fe", "4b", 0, 0, 0.5], ["S", "8d", 0.2574, 0.25, 0.125]]}}, "values": {"volume_Å3_per_atom": 17.4, "density_g_per_cm3": 4.38, "formation_energy_eV_per_atom": -0.411, "band_gap_eV": 0.16, "least_direct_gap_eV": 0.44, "magnetic_order": "antiferromagnetic", "net_spin_moment_μB_per_formula_unit": 0.0, "largest_atomic_spin_moment_μB": 3.04}, "measured": ["Measured at an unlisted temperature: a = 5.289 Å and c = 10.422 Å (Elliot, Acta Crystallographica B, 2010; COD 2104742). The relaxed volume is 4.5% smaller. In the measured cell, the relaxed fractional coordinates put every atom within 0.01 Å of its measured place."], "notes_on_the_results": {"notes": ["Relaxed CuFeS₂: space group I-42d, 8 atoms in the primitive cell, 17.40 Å³ per atom, 4.38 g/cm³", "Neighbours: Cu has 4 S at 2.27 Å [CuS₄ tetrahedron]. Fe has 4 S at 2.22 Å [FeS₄ tetrahedron]. S has 2 Fe at 2.22 Å and 2 Cu at 2.27 Å. The shortest Cu–Cu distance is 3.66 Å, Cu–Fe 3.66 Å and Fe–Fe 3.66 Å.", "Formation energy: −0.411 eV per atom, from fcc Cu (space group Fm-3m), ferromagnetic bcc Fe (space group Im-3m) and orthorhombic S₈ (space group Fddd).", "Magnetism: antiferromagnetic, with no net moment. Spins are opposed in all of the Fe–Fe pairs at 3.66 Å and in none at 5.21 Å. The spins form alternating (001) layers, 2.6 Å apart. The moments within atomic spheres, whose radii are about 0.4 of each atom's shortest bond and so grow with it, are Fe ±3.04 μB.", "This is the lowest state found from seven collinear starts. On the structure relaxed from parallel spins, rougher runs with fewer k-points give the states these energies in meV per Fe, by the share of Fe–Fe pairs that are opposed: this order (all at 3.67 Å and none at 5.13 Å), −395; 3/4 at 3.67 Å and half at 5.13 Å, −314; half at 3.67 Å and none at 5.13 Å, −180; half at 3.67 Å and all at 5.13 Å, −176; parallel, 0. With each relaxed and with the full k-points, this state lies 405 meV per Fe below parallel spins. The list leaves out further states, from −69 up.", "Band gap (OFR2): 0.16 eV, indirect, from a point near k = (0.47, 0.47, 0) to the zone-boundary point k = (0, 0, 1). The least direct gap is 0.44 eV, at the zone-boundary point k = (0.5, 0.5, 0). Here k is in the reciprocal axes of the conventional cell."]}, "run_times": {"this_calculation": ["VASP, OFR2 single point, 5 runs (8 atoms, light settings): from 1.8 min (200 k-points) to 22 min (200 k-points, spin-polarised) on 4 vCPUs, summing to 39 min.", "VASP, OFR2 single point, 6 runs (spin-polarised): from 2.0 min (8 atoms, 147 k-points) to 31 min (8 atoms, 400 k-points) on 16 vCPUs, summing to 58 min.", "The learned potential PET-OMat, finite-difference Hessian to precondition DFT's relaxation, 3 runs: from 10 s (8 atoms) to 12 s (16 atoms) on 4 vCPUs (AMD EPYC), summing to 33 s.", "VASP, OFR2 relaxation, 2 runs (8 atoms, 128 k-points, spin-polarised, 4 steps): 4.2 to 4.6 min each on 16 vCPUs (Intel Xeon).", "VASP, OFR2 relaxation (16 atoms, 72 k-points, spin-polarised, 4 steps): 25 min on 32 vCPUs (AMD EPYC).", "VASP, OFR2 single point with band energies (8 atoms, 147 k-points, bands at 165 k-points, spin-polarised): 5.0 min on 16 vCPUs (AMD EPYC).", "Together these used 35 vCPU-hours."]}}